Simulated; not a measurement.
{"formula": "Sc3BC3", "space_group": "P4/mmm", "property": "band gap", "method": {"name": "HSE06, without phonons or spin–orbit coupling", "program": "dft", "known_error": "In our tests HSE06 closed several narrow gaps, of up to 0.3 eV, and an optical one of 0.75 eV. A zero can also be false where the real crystal has a lower symmetry."}, "structure": {"cell": {"a": 3.339, "c": 7.74}, "sites": [["Sc", "1a", 0, 0, 0], ["Sc", "2h", 0.5, 0.5, 0.2806], ["B", "1b", 0, 0, 0.5], ["C", "1c", 0.5, 0.5, 0], ["C", "2g", 0, 0, 0.3123]], "relaxed_in": "r²SCAN", "starting_structure": "a calculated one, made by putting other elements into a structure from the Materials Project or the Crystallography Open Database and relaxing it with the learned potential PET-OMat"}, "values": {"band_gap_eV": 0.0}, "ground_state": {"method": "r²SCAN", "program": "dft", "energy_above_hull_meV_per_atom": 0, "band_gap_eV": 0.0, "magnetic_order": "none"}, "run_times": {"this_property": ["HSE06 single point with band energies (7 atoms, 216 k-points, bands at 4 k-points): 39 s on 16 vCPUs (AMD EPYC)."]}}